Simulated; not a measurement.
{"formula": "CdCN2", "space_group": "R-3m", "property": "point defect", "of": {"defect": "interstitial N"}, "method": {"name": "r²SCAN supercell at one k-point, searched from several starting structures in PBEsol, corrected for its size, and set against HSE06's band edges", "program": "VASP 6.6.1, with our DFT code for the band edges and the permittivity, and pydefect 0.10.1 for the correction", "known_error": "This sort of defect wasn't checked systematically, but donors' levels deeper than 0.1 eV were 0.4 eV from measured ones on average, and anion vacancies' 0.6 eV; formation energies were 0.5 eV off for Schottky and Frenkel pairs, nearly all in halides, and a like calculation of neutral oxygen vacancies was 0.8 eV off."}, "notes": ["Charges from +1 to −3 were calculated, in a supercell of 64 atoms whose images lie 9.5 Å apart. There, at one mean-value k-point, away from Γ, VASP relaxed 17 defect structures with PBEsol, and then, with r²SCAN, the best at each charge that the defect held. A relaxation stops, often at its first step in the second functional, once it is predicted to gain under 4 meV more in the first or 8 meV in the second, and that gain is counted. One that runs out of steps may have up to 50 meV left. The size correction (after Kumagai and Oba) uses a static permittivity of 8.1 to 16.9 by axis.", "The remaining notes are on the crystal's structure and ground state.", "The gap in r²SCAN is typically 20 to 30% too narrow, by our tests."], "caution": "Some of these results are doubtful; see the notes after them.", "structure": {"cell": {"a": 3.547, "c": 14.549}, "sites": [["Cd", "3a", 0, 0, 0], ["C", "3b", 0, 0, 0.5], ["N", "6c", 0, 0, 0.4156]], "relaxed_in": "r²SCAN", "starting_structure": "a measured one from the Crystallography Open Database"}, "values": {"host_band_gap_eV": 3.63, "stable_charges": [1, 0, -1, -2, -3], "transition_levels": [{"charges": "+1/0", "above_valence_band_eV": 0.21, "below_conduction_band_eV": 3.42}, {"charges": "0/-1", "above_valence_band_eV": 1.94, "below_conduction_band_eV": 1.69}, {"charges": "-1/-2", "above_valence_band_eV": 2.5, "below_conduction_band_eV": 1.13}, {"charges": "-2/-3", "above_valence_band_eV": 2.51, "below_conduction_band_eV": 1.12}], "formation_energy_with_fermi_level_at_valence_band_top_eV": {"+1": 3.66, "0": 3.87, "-1": 5.82, "-2": 8.31, "-3": 10.82}, "formation_energy_with_fermi_level_in_mid_gap_eV": 3.87, "growth_for_these_energies": {"chemical_potentials_from_elements_at_0_K_eV": {"N": -0.04}, "in_equilibrium_with": ["elemental C", "elemental Cd"]}, "unpaired_electrons": {"+1": 0, "0": 1, "-1": 0, "-2": 1, "-3": 0}, "capture_of_a_carrier": {"charge_before": -1, "captures": "hole", "zero_phonon_line_eV": 1.94, "relaxation_energy_eV": 1.09, "mean_phonon_energy_meV": 82, "huang_rhys_factor": null, "classical_barrier_to_nonradiative_capture_eV": 0.17, "emission_peak_if_radiative_eV": 0.86, "emission_width_at_300_K_eV": 0.73}}, "ground_state": {"method": "r²SCAN", "program": "our DFT code", "energy_above_hull_meV_per_atom": 0, "magnetic_order": "none"}, "notes_on_the_results": {"notes": ["Aligned by the mean electrostatic potential, HSE06's valence-band top lies 0.48 eV below r²SCAN's, and its conduction-band bottom 0.36 eV above r²SCAN's, whose gap is 2.79 eV with the supercell's settings. Unless it is said below, a deep level stays put while those edges move, so its depth changes by that edge's shift.", "At a charge of −3, it has 2 C at 1.40 Å and 1 Cd at 2.16 Å, and one N atom has moved 0.7 Å away from it. At a charge of −2, with one unpaired electron and 63% of the atoms' spin on one N, it has 2 C at 1.36 to 1.42 Å. At a charge of −1, it has 1 C at 1.16 Å and 1 N at 1.32 Å. At a charge of 0, with one unpaired electron and 84% of the atoms' spin on two N, it has 1 C at 1.35 Å and 1 N at 1.45 Å. At a charge of +1, it has 1 C at 1.37 Å and 1 N at 1.37 Å.", "By these energies the crystal can't form from N₂ at 1000 K and 1 bar (−1.03 eV for N), so the growth that needs the least of that gas is taken, whether or not it is the best. From its element at 0 K, whatever else that would form, it costs 0.04 eV less.", "At a charge of −1 the defect can capture a hole from the valence-band top, which frees 1.94 eV. The atoms then move, by 7.3 amu^½ Å in mass-weighted distance, and give 1.09 eV to phonons, so the emission peaks at 0.86 eV. Of that relaxation, 0.26 eV is the correction for the cell's size, mostly for the ions' polarisation beyond it. The motion and its forces are only those within the cell. By the forces that set off that motion, the phonons' mean energy is 82 meV, and so the Huang–Rhys factor is 13. That makes the band 0.70 eV wide at half its height in the cold, and 0.73 eV at 300 K. The two states' parabolas cross 0.17 eV up, which is the classical barrier to capture without light. Any error in HSE06's gap passes into these energies. Stiff modes rule the phonons' mean energy, and far softer ones the atoms' motion, so that Huang–Rhys factor can't be trusted. In our tests in GaN, this method's emission peaks were 0.15 to 0.9 eV too low.", "With the Fermi level less than 0.02 eV below the conduction-band bottom its energy is below zero, so it would form until it had pushed the Fermi level back.", "The level (+1/0) lies inside r²SCAN's own valence band, and would leave the gap if it moved with that edge to HSE06's. The charge −2 is stable by only 0.01 eV, which is within this method's error, so it may not be stable at all. Each charge's spin was chosen in PBEsol, at a k-point that splits degenerate levels, so a higher one may be the true one. Only its likeliest places were calculated, so a lower one may have been missed. Only the nearest neighbours are listed, so longer bonds may be left out. HSE06 often makes so wide a gap too narrow, by a few tenths of an eV or, in the widest, by over 2 eV, so levels may lie further from one edge or both than is given, and one just inside the true gap may be missed. The edges' error also passes into the formation energies of charged states, and of those with a shallow or localised carrier."]}, "run_times": {"this_property": ["Our DFT code, r²SCAN single point (4 atoms, 196 k-points): 4 s on 4 vCPUs (AMD EPYC).", "Our DFT code, HSE06 single point with band energies (4 atoms, 196 k-points, bands at 2 k-points): 13 s on 16 vCPUs (AMD EPYC).", "Our DFT code, r²SCAN single point with band energies (4 atoms, 320 k-points, bands at 4 k-points): 4 s on 4 vCPUs (AMD EPYC).", "Our DFT code, r²SCAN DFPT Γ-point phonons, permittivity and Born charges with their ground state (4 atoms, 320 k-points, further k-points of its own for the field's response): 14 s on 4 vCPUs (AMD EPYC).", "pydefect, finite-size charge corrections, 20 runs: 2 to 4 s each on 4 vCPUs, summing to 52 s.", "Its runs, timed or not, include those on the perfect crystal, and any on an element, but not those behind its hull of competing phases."]}}